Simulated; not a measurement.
{"formula": "KCrAs2O7", "space_group": "P-1", "property": "Bader charges", "method": {"name": "r²SCAN+U (U = 1 eV on Cr), with Bader's analysis of the density", "program": "our DFT code", "known_error": "In our tests on over 100 crystals, our DFT code's and VASP's mean charges of an element differed by 0.01 e in the median, and by about 0.3 e at most, in perchlorates, where our DFT code's match a calculation with all the electrons."}, "notes": ["A Bader charge is not an oxidation state: in a salt it's usually smaller, and in an alloy it also counts how the atoms share the space.", "Our own script averages the atoms' charges, and gives any maximum of the density on a bond between two like atoms of a non-metal or metalloid to those atoms.", "The remaining notes are on the crystal's structure and ground state.", "In our tests on oxides, the gap in r²SCAN with a U missed measured ones by 0.5 eV on average, and was about as often too wide as too narrow.", "r²SCAN+U can choose the wrong magnetic order, or give one to a crystal that really has none."], "values": {"mean_charges_e": {"K": 0.89, "Cr": 1.98, "As": 2.82, "O": -1.22}, "mean_basin_volumes_Å3": {"K": 20.5, "Cr": 7.7, "As": 7.8, "O": 15.5}}, "structure": {"cell": {"a": 6.321, "b": 6.424, "c": 8.172, "alpha": 96.17, "beta": 104.29, "gamma": 103.95}, "sites": [["K", "1a", 0, 0, 0], ["K", "1b", 0, 0, 0.5], ["Cr", "2i", 0.376, 0.6934, 0.2252], ["As", "2i", 0.1734, 0.4638, 0.8094], ["As", "2i", 0.4834, 0.2477, 0.3336], ["O", "2i", 0.0907, 0.6975, 0.2824], ["O", "2i", 0.2067, 0.6506, 0.978], ["O", "2i", 0.2321, 0.6129, 0.6468], ["O", "2i", 0.3112, 0.3771, 0.2214], ["O", "2i", 0.333, 0.2894, 0.8312], ["O", "2i", 0.4272, 1.0059, 0.2122], ["O", "2i", 0.4465, 0.2376, 0.5283]], "relaxed_in": "r²SCAN+U (U = 1 eV on Cr)", "starting_structure": "a guess, made by putting other elements into another crystal's structure, and relaxing or resizing it with learned potentials"}, "ground_state": {"method": "r²SCAN+U", "program": "our DFT code", "energy_above_hull_meV_per_atom": 0, "magnetic_order": "antiferromagnetic"}, "run_times": {"this_property": ["Our DFT code, r²SCAN+U single point with Bader charges (22 atoms, 120 k-points, spin-polarised): 71 s on 16 vCPUs (AMD EPYC)."]}}